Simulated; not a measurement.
{"material": "AlN with B on 16.7% of the cation sites and Lu on 16.7% of the cation sites, stress-free", "wanted": "its permittivity, stiffness and piezoelectric constants", "series": ["AlN with 8 B on cation sites and 8 X on cation sites, in a cell of 48 formula units, stress-free: the element X changes", "AlN with n B on cation sites and n Lu on cation sites, in a cell of 48 formula units, stress-free: the number n changes"], "method": "Plane-wave PAW DFT in our DFT code, at 0 K, in a neutral periodic cell of 48 formula units, Al32B8Lu8N48, with a smooth cutoff centred at 570 eV (510 in HSE06). Structures were searched with the learned potential PET-MAD, and relaxed on the forces of r²SCAN+rVV10. The cations are in one fixed quasi-random arrangement. The cell's a and c are relaxed, and it keeps its hexagonal shape. Values in r²SCAN, PBEsol, LDA and HSE06 are each relaxed again in that functional, on its own lattice. Gaps are between the last filled and the first empty level on four k-points that include Γ, after a search for lower electronic states. Optical permittivities and Born charges are by perturbation theory, on k-points that our DFT code refines. The ions' harmonic response, the stiffness and the Berry phases are by finite differences on the k-point (¼, ¼, ¼), and in HSE06 on those four points.", "definitions": "Permittivities are relative and at fixed strain, stiffnesses are at fixed field, and piezoelectric constants are the proper ones. All are those of one domain, with no part from moving walls, hopping defects or a change of phase. Axis 3 is c, from a cation to the anion that it bonds along c, and the tensors are averaged about it. d33f = e33/C33 and e31f = e31 − e33·C13/C33 are a clamped film's, kt² = e33²/(e33² + ε₀·ε33·C33), and the sound speed is the longitudinal one at open circuit. The effective polar frequency is that at which one vibration with all the Born charges' strength would give the ions' part of the permittivity. The shifts are means along axis 3, for a field or a strain along it, and linearity is tested only there. Coordinations are Hoppe's effective ones.", "known_errors": ["Mean errors of r²SCAN+rVV10 against measurements at room temperature, with marks that were set beforehand: undoped wurtzites' stiffness, 5% on 15 values (mark 10%); undoped wurtzites' piezoelectric constants, 17% on 6 values (mark 20%); undoped wurtzites' static permittivity, 8% on 5 values (mark 15%); AlScN's stiffness, 5% on 14 values (mark 10%) and 8% on 6 changes with doping (mark 50%); AlScN's piezoelectric constants e, 10% on 11 values (mark 20%) and 22% on 2 changes with doping (mark 50%); AlScN's piezoelectric constants d, 13% on 7 values (mark 30%); d33 in wurtzite alloys other than AlScN, 57% on 4 values (mark 30%), which misses; their gain in d33, 37% on 6 changes with doping (mark 50%); AlN alloys' coupling, 36% on 7 values (mark 30%) and 65% on 2 changes with doping (mark 50%), which misses; AlN alloys' sound speed, 6% on 5 values (mark 7%) and 20% on 3 changes with doping (mark 50%); AlN alloys' static permittivity, 19% on 8 values (mark 20%); wurtzites' optical permittivity, 12% on 11 values (mark 10%) and 37% on 5 changes with doping (mark 50%), which misses.", "For AlN and its alloys alone, the sizes were off by these amounts: static permittivity −35 to +15% (9 values); constants e −13 to +24% (14 values); constants d −22 to +28% (9 values); coupling −4 to +94% (7 values); stiffness −16 to +14% (19 values); optical permittivity −6 to −3% (3 values).", "Most alloys' measured values are films' or resonators', and laboratories differ by up to about half, so that error may not all be the method's. Strained films, GaN's piezoelectric constants and hosts other than AlN, GaN and ZnO weren't checked against measurements.", "Against denser k-meshes, in three alloys, the semilocal permittivities, stiffnesses and e33 moved by 0.2% at most, and the shears' e by under 2%.", "In 8 polar cells VASP, along our DFT code's patterns of shifts, differed on average by 12.6% in the ions' part of ε33, 1.2% in e33 and 0.3% in C33.", "In 12 nitride alloys, the standard deviation between two or three quasi-random arrangements was 0 to 8% in e33, 1 to 12% in d33f and 0 to 5% in ε33."], "phases": {"wurtzite": {"static_permittivity_33": {"r²SCAN+rVV10": 13.23, "r²SCAN": 13.24, "PBEsol": 14.62, "LDA": 12.55, "HSE06": 13.43}, "static_permittivity_11": {"r²SCAN+rVV10": 10.09, "r²SCAN": 10.14, "PBEsol": 10.69, "LDA": 10.73, "HSE06": 9.91}, "optical_permittivity_33": {"r²SCAN+rVV10": 4.99, "r²SCAN": 4.96, "PBEsol": 5.48, "LDA": 5.39, "HSE06": 4.79}, "optical_permittivity_11": {"r²SCAN+rVV10": 4.87, "r²SCAN": 4.84, "PBEsol": 5.33, "LDA": 5.29, "HSE06": 4.67}, "e33_C_per_m2": {"r²SCAN+rVV10": 1.63, "r²SCAN": 1.63, "PBEsol": 1.44, "LDA": 2.21, "HSE06": 1.75}, "e31_C_per_m2": {"r²SCAN+rVV10": -0.65, "r²SCAN": -0.6, "PBEsol": -0.78, "LDA": -0.57, "HSE06": -0.69}, "e15_C_per_m2": {"r²SCAN+rVV10": -0.23, "r²SCAN": -0.21, "PBEsol": -0.26, "LDA": -0.26, "HSE06": -0.24}, "d33_pm_per_V": {"r²SCAN+rVV10": 9.4, "r²SCAN": 9.2, "PBEsol": 10.2, "LDA": 11.7, "HSE06": 10.0}, "d31_pm_per_V": {"r²SCAN+rVV10": -3.9, "r²SCAN": -3.8, "PBEsol": -4.5, "LDA": -4.6, "HSE06": -4.3}, "d15_pm_per_V": {"r²SCAN+rVV10": -2.3, "r²SCAN": -2.0, "PBEsol": -2.7, "LDA": -2.5, "HSE06": -2.3}, "d33f_pm_per_V": {"r²SCAN+rVV10": 5.98, "r²SCAN": 5.97, "PBEsol": 6.05, "LDA": 7.7, "HSE06": 6.42}, "e31f_C_per_m2": {"r²SCAN+rVV10": -1.34, "r²SCAN": -1.29, "PBEsol": -1.44, "LDA": -1.53, "HSE06": -1.43}, "thickness_coupling_kt2_percent": {"r²SCAN+rVV10": 7.7, "r²SCAN": 7.7, "PBEsol": 6.3, "LDA": 13.3, "HSE06": 8.6}, "C33_GPa": {"r²SCAN+rVV10": 272, "r²SCAN": 273, "PBEsol": 237, "LDA": 287, "HSE06": 272}, "C11_GPa": {"r²SCAN+rVV10": 306, "r²SCAN": 303, "PBEsol": 287, "LDA": 301, "HSE06": 303}, "C12_GPa": {"r²SCAN+rVV10": 136, "r²SCAN": 132, "PBEsol": 130, "LDA": 139, "HSE06": 133}, "C13_GPa": {"r²SCAN+rVV10": 117, "r²SCAN": 116, "PBEsol": 108, "LDA": 124, "HSE06": 116}, "C44_GPa": {"r²SCAN+rVV10": 102, "r²SCAN": 102, "PBEsol": 95, "LDA": 103, "HSE06": 103}, "sound_speed_along_c_km_per_s": {"r²SCAN+rVV10": 7.73, "r²SCAN": 7.77, "PBEsol": 7.18, "LDA": 8.08, "HSE06": 7.79}, "gap_eV": {"r²SCAN+rVV10": 3.24, "r²SCAN": 3.25, "PBEsol": 2.73, "LDA": 2.84, "HSE06": 3.98}, "lattice_constants_A": {"r²SCAN+rVV10": [3.157, 4.919], "r²SCAN": [3.162, 4.93], "PBEsol": [3.162, 4.915], "LDA": [3.14, 4.83], "HSE06": [3.163, 4.918]}, "what_explains_them_in_r²SCAN+rVV10": {"c_over_a": 1.558, "mean_u": 0.3881, "least_and_most_buckling_of_a_column_A": [0.14, 0.85], "volume_per_cation_site_A3": 21.23, "density_g_per_cm3": 4.925, "by_element": {"Al": {"coordination": 3.9, "bond_A": 1.899, "bader_charge_e": 2.49, "born_charge_11_33_e": [2.62, 2.76], "shift_against_N_pm_per_MV_per_cm": 0.32, "shift_against_N_pm_per_percent_of_strain": 0.83}, "B": {"coordination": 3.3, "bond_A": 1.553, "bader_charge_e": 2.23, "born_charge_11_33_e": [2.33, 2.46], "shift_against_N_pm_per_MV_per_cm": 0.28, "shift_against_N_pm_per_percent_of_strain": -0.19}, "Lu": {"coordination": 4.1, "bond_A": 2.151, "bader_charge_e": 1.93, "born_charge_11_33_e": [3.02, 3.21], "shift_against_N_pm_per_MV_per_cm": 0.44, "shift_against_N_pm_per_percent_of_strain": 2.45}, "N": {"coordination": 2.8, "bond_A": 1.773, "bader_charge_e": -2.35, "born_charge_11_33_e": [-2.64, -2.79]}}, "largest_shear_stress_that_the_held_shape_leaves_GPa": 2.8, "effective_polar_frequency_11_33_per_cm": [587, 492], "ions'_part_of_the_permittivity_33": {"linear": 8.24, "between fields of ±1 MV/cm": 8.23}, "with_the_ions_clamped": {"e33_C_per_m2": -0.49, "C33_GPa": 438}, "ions'_part_of_e33_C_per_m2": {"linear": 2.11, "between strains of ±0.5%": 2.11}}}}, "changes": {"from": "AlN, stress-free", "the wurtzite phase's static permittivity along c": {"r²SCAN+rVV10": 4.08, "r²SCAN": 4.07, "PBEsol": 4.83, "LDA": 3.02, "HSE06": 4.28, "methods_agree_on_the_sign": "yes"}, "the wurtzite phase's e33, in C/m²": {"r²SCAN+rVV10": 0.12, "r²SCAN": 0.17, "PBEsol": -0.15, "LDA": 0.57, "HSE06": 0.22, "methods_agree_on_the_sign": "no"}, "the wurtzite phase's d33 with its plane clamped, in pm/V": {"r²SCAN+rVV10": 2.06, "r²SCAN": 2.16, "PBEsol": 1.57, "LDA": 3.27, "HSE06": 2.4, "methods_agree_on_the_sign": "yes"}, "the wurtzite phase's thickness coupling kt², in %": {"r²SCAN+rVV10": 0.9, "r²SCAN": 1.3, "PBEsol": -1.3, "LDA": 5.4, "HSE06": 1.5, "methods_agree_on_the_sign": "no"}, "the wurtzite phase's C33, in GPa": {"r²SCAN+rVV10": -112, "r²SCAN": -111, "PBEsol": -117, "LDA": -84, "HSE06": -109, "methods_agree_on_the_sign": "yes"}}, "r²SCAN+rVV10_structure_of_the_wurtzite_phase": {"cell_A": [[9.471, 0.0, 0.0], [0.0, 10.936, 0.0], [0.0, 0.0, 9.838]], "fractional_positions": {"Al": "0.0028 0.0045 0.9996; 0.1659 0.2434 0.0098; 0.9991 0.1670 0.2538; 0.9999 0.0019 0.4985; 0.1711 0.2349 0.4883; 0.0101 0.1602 0.7482; 0.2008 0.3953 0.7503; 0.0039 0.6606 0.2517; 0.1672 0.9309 0.2577; 0.0004 0.4873 0.5090; 0.9992 0.6561 0.7574; 0.1806 0.9361 0.7556; 0.3343 0.1703 0.2383; 0.4988 0.3982 0.2471; 0.5058 0.2315 0.5046; 0.3384 0.4983 0.9964; 0.5203 0.7695 0.9929; 0.4886 0.9298 0.2411; 0.4912 0.7616 0.5179; 0.5030 0.9315 0.7552; 0.8267 0.2305 0.9979; 0.6654 0.1581 0.2456; 0.6678 0.9897 0.4942; 0.8292 0.2401 0.5080; 0.6728 0.1383 0.7475; 0.8195 0.4032 0.7459; 0.6693 0.5092 0.9933; 0.8386 0.9158 0.2252; 0.6582 0.4969 0.5174; 0.8284 0.7449 0.5048; 0.6675 0.6727 0.7586; 0.8450 0.9030 0.7613", "B": "0.1658 0.4062 0.2546; 0.2884 0.0273 0.0244; 0.3339 0.0110 0.4942; 0.3418 0.1513 0.7007; 0.4987 0.4699 0.7738; 0.3388 0.7134 0.7908; 0.6303 0.0128 0.0117; 0.8496 0.7487 0.9994", "Lu": "0.0045 0.4765 0.9848; 0.1448 0.7661 0.9944; 0.1621 0.7600 0.5061; 0.4934 0.2482 0.9534; 0.3337 0.6608 0.2369; 0.3391 0.4870 0.4953; 0.8344 0.4128 0.2587; 0.6710 0.6767 0.2477", "N": "0.0037 0.0067 0.1914; 0.1594 0.2625 0.2035; 0.9947 0.1648 0.4460; 0.1496 0.3980 0.4231; 0.0043 0.9935 0.6915; 0.1976 0.2272 0.6844; 0.0006 0.1690 0.9394; 0.2023 0.3936 0.9346; 0.0393 0.4939 0.2019; 0.1518 0.7665 0.2210; 0.9786 0.6489 0.4420; 0.1876 0.9503 0.4471; 0.0161 0.4848 0.7060; 0.1905 0.7533 0.7380; 0.9640 0.6580 0.9402; 0.1878 0.9523 0.9460; 0.3216 0.0058 0.1744; 0.5056 0.2398 0.1874; 0.3403 0.1489 0.4368; 0.5247 0.3926 0.4379; 0.3371 0.0140 0.6714; 0.4874 0.2050 0.7013; 0.3130 0.1458 0.9735; 0.5053 0.4493 0.9207; 0.3195 0.4642 0.1986; 0.4988 0.7748 0.1781; 0.3458 0.6744 0.4488; 0.4809 0.9294 0.4432; 0.3650 0.4786 0.7058; 0.4760 0.7575 0.7192; 0.3498 0.6747 0.9380; 0.5347 0.9321 0.9414; 0.6619 0.9985 0.1688; 0.8321 0.2311 0.1884; 0.6719 0.1538 0.4411; 0.8267 0.4112 0.4809; 0.6800 0.9780 0.6840; 0.8320 0.2349 0.6979; 0.6810 0.1265 0.9416; 0.8045 0.3927 0.9391; 0.6450 0.4952 0.1809; 0.8590 0.7512 0.1621; 0.6543 0.6693 0.4721; 0.8364 0.9070 0.4269; 0.6458 0.5013 0.7090; 0.8411 0.7418 0.6915; 0.6894 0.6816 0.9514; 0.8825 0.8809 0.9449"}}, "run_times": ["one phase's search with PET-MAD, and its r²SCAN+rVV10 relaxations in our DFT code, 2 runs (96 atoms): 164 to 510 s each on 8 vCPUs (Intel Xeon).", "r²SCAN+rVV10 relaxations and responses to fields and strains, for 1 phase, in our DFT code (96 atoms): 1,092 s on 16 vCPUs (Intel Xeon).", "the phases relaxed again in r²SCAN, in our DFT code, with steps from PET-MAD (96 atoms): 151 s on 8 vCPUs (Intel Xeon).", "r²SCAN relaxations and responses to fields and strains, for 1 phase, in our DFT code (96 atoms): 400 s on 16 vCPUs (AMD EPYC).", "the phases relaxed again in PBEsol, in our DFT code, with steps from PET-MAD (96 atoms): 88 s on 8 vCPUs (Intel Xeon).", "PBEsol relaxations and responses to fields and strains, for 1 phase, in our DFT code (96 atoms): 608 s on 16 vCPUs (Intel Xeon).", "the phases relaxed again in LDA, in our DFT code, with steps from PET-MAD (96 atoms): 72 s on 8 vCPUs (Intel Xeon).", "LDA relaxations and responses to fields and strains, for 1 phase, in our DFT code (96 atoms): 359 s on 16 vCPUs (Intel Xeon).", "HSE06 relaxations and responses to fields and strains, for 1 phase, in our DFT code (96 atoms): 9,530 s on 16 vCPUs (Intel Xeon)."]}